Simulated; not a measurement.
{"title": "On ZnF₂(110), one Zn atom takes 1 DME", "sort": "ligand addition", "process": "A model of a step in thermal atomic layer etching. Materials and reagents are varied systematically, so this pair needn't be a known or workable etch.", "surface": "ZnF₂(110). The reacting atom is one of the top Zn atoms, chosen for its low coordination. It starts with 5 F as neighbours, of which no F is terminal.", "notation": "Each energy is that of its equation's right side less the left, so it's negative where energy is released. What isn't in square brackets is a gas. DME is 1,2-dimethoxyethane.", "series": [{"series": "On fluorides and fluorinated surfaces, a metal atom takes 1 DME", "what_changes": "the surface", "here": "ZnF₂(110)"}, {"series": "On ZnF₂(110), one Zn atom takes 1 of a neutral base", "what_changes": "the ligand", "here": "DME"}], "method": {"slab": "The slab was cut from the crystal, at r²SCAN+rVV10's lattice, as a stoichiometric and nonpolar one whose ending the learned potential PET-MAD chose. Both its sides were relaxed in r²SCAN+rVV10 before its lowest atoms were held. For this record DFT relaxed all but the 40 held atoms of the slab's 144 (Zn₄₈F₉₆), in a periodic cell of 13.24 by 14.13 Å at 62° (1.65 nm²) that is 30 Å high.", "dft": "Plane-wave PAW DFT in our DFT code, with a cutoff of 570 eV (around which the plane waves fade out), the Γ point alone, Gaussian smearing of 0.02 eV and a dipole correction. Each gas is one molecule in a box, at the same cutoff. Structures were converged on r²SCAN+rVV10's own forces, to 0.03 eV/Å unless a doubt says otherwise, by our optimiser, in which a learned potential only chooses the next point. Each energy is then a single point with a search for lower electronic states, magnetic ones included. The values in HSE06-D3(BJ), rev-vdW-DF2, RPBE and ωB97M-V are such single points on r²SCAN+rVV10's structures, and not those methods' own minima or saddles. RPBE has no dispersion term, so can put a state that dispersion binds, as it does a large adsorbed molecule, far too high.", "search": "Each changed surface was searched with the potential PET-MAD-S 1.6, learned from r²SCAN without spin, with D3(BJ) added, in 144 to 624 relaxations from random starts, short hot dynamics, ligands placed anew and hops of anions. Only forms in which every ligand is whole and bonded to the reacting atom, and no other metal atom has moved by over 1.6 Å, were counted. Those counts include a deeper search, from new starts and with more moves of anions, for the surface without its Zn atom and 2 F. The vacancy was also searched without the limit on moves. Molecules' shapes and spins were searched with the learned potential OrbMol-v2. DFT relaxed the lowest one or few of each, and its own lowest is given. A lower form may exist.", "crystal": "The bulk crystal is ZnF₂ in the space group P4_2/mnm, relaxed in r²SCAN+rVV10, with a 5×5×7 mesh of k-points."}, "known_errors": ["This sort of step hasn't been checked against measurements on surfaces.", "A search with twice the effort and another seed led DFT to a form of one of the changed surfaces over 0.1 eV lower in 11 of 46 repeated cases (by up to 1.33 eV). Those repeats were made without any deeper search. On halides, slabs with 1.5 to 2.1 times the atoms changed 12 cases' energies by 0.076 eV on average (2.1% of their mean size), and by at most 0.22. VASP, on the same structures and where it found the same total moments, changed 26 cases' energies by 0.035 eV on average (1.3% of their mean size), and by at most 0.18. A finer k-mesh changed 24 cases' energies by 0.007 eV on average (0.2% of their mean size), and by at most 0.08.", "With two or more ligands on the atom, one search alone can miss a far lower form. ", "Molecules and crystals passed our check of the changes between like cases, against measured or tabulated enthalpies, which include the vibrations that these energies lack. r²SCAN+rVV10's mean errors, with their shares of the enthalpies' mean size, were 0.17 eV (5%) for 19 sublimations of halides, 0.10 eV (9%) for 13 gaseous dimers and adducts, 0.31 eV (33%) for 9 gas reactions that each exchange two to four F for Cl (half of it from InF₃ alone) and 0.33 eV (35%) for 4 reactions that form gaseous acetylacetonates. In the first two groups its values mostly lie above the enthalpies. On r²SCAN+rVV10's structures the four shares were 4, 8, 50 and 52% in HSE06-D3(BJ); 11, 10, 39 and 46% in rev-vdW-DF2; 43, 42, 41 and 53% in RPBE; 4, 5, 35 and 24% in ωB97M-V.", "Energies are electronic ones, extrapolated to no smearing, with no zero-point, thermal or entropy terms and no spin–orbit coupling. They hold for this slab and coverage, and the slab's size wasn't varied for this case.", "These are differences between minima. No barrier was calculated, nor any decomposition of the ligands, and each gas is the one written molecule, though some would condense or form larger ones."], "values": [{"quantity": "energy to take up the last ligand", "definition": "[the starting surface] + DME → [the surface with 1 DME on its Zn atom]", "eV": {"r²SCAN+rVV10": -2.07, "HSE06-D3(BJ)": -1.76, "rev-vdW-DF2": -1.69, "RPBE": -0.25, "ωB97M-V": -2.04}, "agreement": "The 4 methods with dispersion agree on the sign, and span 0.38 eV, or 18% of r²SCAN+rVV10's value. RPBE, without dispersion, has the same sign as r²SCAN+rVV10."}, {"quantity": "energy for the atom to leave with its ligands", "definition": "[the surface with 1 DME on its Zn atom] → [the surface without its Zn atom and 2 F] + ZnF₂(DME)", "eV": {"r²SCAN+rVV10": 4.88, "HSE06-D3(BJ)": 4.32, "rev-vdW-DF2": 3.85, "RPBE": 1.61, "ωB97M-V": 4.74}, "agreement": "The 4 methods with dispersion agree on the sign, and span 1.03 eV, or 21% of r²SCAN+rVV10's value. RPBE, without dispersion, has the same sign as r²SCAN+rVV10."}, {"quantity": "energy for the atom to leave as its plain halide", "definition": "[the starting surface] → [the surface without its Zn atom and 2 F] + ZnF₂", "eV": {"r²SCAN+rVV10": 4.03, "HSE06-D3(BJ)": 3.59, "rev-vdW-DF2": 3.09, "RPBE": 1.83, "ωB97M-V": 3.85}, "agreement": "The 4 methods with dispersion agree on the sign, and span 0.94 eV, or 23% of r²SCAN+rVV10's value. RPBE, without dispersion, has the same sign as r²SCAN+rVV10."}, {"quantity": "energy of the whole removal from this site", "definition": "[the starting surface] + DME → [the surface without its Zn atom and 2 F] + ZnF₂(DME)", "eV": {"r²SCAN+rVV10": 2.81, "HSE06-D3(BJ)": 2.56, "rev-vdW-DF2": 2.15, "RPBE": 1.36, "ωB97M-V": 2.7}, "agreement": "The 4 methods with dispersion agree on the sign, and span 0.66 eV, or 23% of r²SCAN+rVV10's value. RPBE, without dispersion, has the same sign as r²SCAN+rVV10."}, {"quantity": "energy of the vacancy's healing", "definition": "[the surface without its Zn atom and 2 F] → [the surface without its Zn atom and 2 F, with its other metal atoms free to change sites]", "eV": {"HSE06-D3(BJ)": -0.65, "rev-vdW-DF2": -0.64, "RPBE": -0.57, "ωB97M-V": -0.68}}, {"quantity": "energy of the whole removal from the bulk crystal", "definition": "[one Zn atom's share of the bulk crystal] + DME → ZnF₂(DME)", "eV": {"r²SCAN+rVV10": 1.63, "HSE06-D3(BJ)": 1.55, "rev-vdW-DF2": 1.23, "RPBE": 0.8, "ωB97M-V": 1.57}, "agreement": "The 4 methods with dispersion agree on the sign, and span 0.40 eV, or 25% of r²SCAN+rVV10's value. RPBE, without dispersion, has the same sign as r²SCAN+rVV10."}], "notes": ["The energies of leaving and removal are to the vacancy at the atom's own site. Adding the energy of healing gives them once its neighbours have moved."], "states": {"about": "All of these are r²SCAN+rVV10's, unless a key names another method. An atom's number is its place in the cell, and a bonded neighbour is any atom within about 1.3 times the sum of the covalent radii. A slab's gap and edges are those of the whole thin slab at its k-points, surface states and underside included, so they aren't the material's own. Where a molecule has no bound empty level, its LUMO is a state of its box. The dipole is the whole cell's, and is positive where its positive end is on top. Numbers differ from state to state. Positions are those of the reacting atom, its ligands and their bonded neighbours, or of the atoms around a vacancy, with the vacuum along +z.", "each": [{"state": "the starting surface", "formula": "Zn₄₈F₉₆", "bonded_neighbours_Å": {"Zn43": "F87 1.96, F100 2.00, F120 2.00, F97 2.00, F123 2.00"}, "bonds_that_tie_it_to_the_surface_Å": {"Zn43": [1.96, 2.0, 2.0, 2.0, 2.0]}, "bader_charges_e": {"Zn43": 1.52}, "gap_eV": {"r²SCAN+rVV10": 3.79, "HSE06-D3(BJ)": 5.55}, "band_edges_from_the_vacuum_eV": {"r²SCAN+rVV10": {"highest_filled": -8.34, "lowest_empty": -4.55}, "HSE06-D3(BJ)": {"highest_filled": -9.63, "lowest_empty": -4.08}}, "dipole_e_Å": -0.05, "positions_Å": "Zn43 9.98 6.24 13.81; F87 9.83 6.24 11.85; F97 11.22 4.68 13.87; F100 11.22 7.80 13.88; F120 8.77 4.68 14.12; F123 8.77 7.80 14.12"}, {"state": "the surface with 1 DME on its Zn atom", "formula": "Zn₄₈C₄H₁₀O₂F₉₆", "other_starts_relaxed_by_dft_lie_higher_by_eV": [0.05, 0.54, 0.54], "bonded_neighbours_Å": {"Zn43": "F123 2.01, F100 2.01, F97 2.05, F120 2.05, F87 2.07, O149 2.13"}, "bonds_that_tie_it_to_the_surface_Å": {"Zn43": [2.01, 2.01, 2.05, 2.05, 2.07]}, "ligands'_bonds_to_metal_atoms_Å": ["DME: O145–Zn44 2.05, O149–Zn43 2.13"], "rise_from_its_starting_place_Å": 0.18, "bader_charges_e": {"Zn43": 1.52, "O145": -1.14, "O149": -1.13, "sum over the ligands": 0.15}, "gap_eV": {"r²SCAN+rVV10": 3.82, "HSE06-D3(BJ)": 5.33}, "band_edges_from_the_vacuum_eV": {"r²SCAN+rVV10": {"highest_filled": -7.16, "lowest_empty": -3.34}, "HSE06-D3(BJ)": {"highest_filled": -8.19, "lowest_empty": -2.86}}, "dipole_e_Å": 1.07, "positions_Å": "Zn43 10.01 6.24 13.98; Zn44 9.99 9.37 13.91; F87 9.84 6.21 11.92; F97 11.24 4.63 13.71; F100 11.26 7.79 13.71; F120 8.76 4.61 14.11; F123 8.72 7.78 13.88; O145 10.04 9.23 15.95; C146 10.68 10.22 16.78; C147 9.20 8.33 16.69; C148 9.93 7.11 17.16; O149 10.22 6.19 16.10; C150 10.82 5.01 16.68; H151 9.93 10.89 17.19; H152 11.40 10.75 16.16; H153 11.23 9.72 17.59; H154 8.81 8.87 17.56; H155 8.35 8.07 16.06; H156 9.31 6.60 17.90; H157 10.88 7.38 17.63; H158 11.13 4.35 15.87; H159 11.70 5.29 17.24; H160 10.08 4.51 17.32"}, {"state": "DME", "formula": "C₄H₁₀O₂", "bader_charges_e": {"O5": -1.12}}, {"state": "the surface without its Zn atom and 2 F", "formula": "Zn₄₇F₉₄", "other_starts_relaxed_by_dft_lie_higher_by_eV": [0.1, 0.11], "bonded_neighbours_Å": {"F86": "Zn15 1.92, Zn17 1.93", "F96": "Zn42 1.90, Zn22 1.92", "F99": "Zn24 1.90, Zn43 1.91", "F119": "Zn42 1.91, Zn36 1.92", "Zn43": "F128 1.88, F99 1.91, F90 1.99, F124 2.08, F102 2.10", "Zn36": "F131 1.91, F119 1.92, F121 1.96, F118 2.06, F120 2.14", "Zn38": "F128 1.93, F132 1.93, F131 1.95, F123 2.15, F122 2.17, F121 2.22", "Zn22": "F127 1.92, F96 1.92, F97 1.97, F94 2.00, F95 2.18"}, "gap_eV": {"r²SCAN+rVV10": 3.79, "HSE06-D3(BJ)": 5.56}, "dipole_e_Å": 0.13, "positions_Å": "Zn22 13.20 4.50 13.74; Zn36 6.74 4.86 13.82; Zn38 6.72 7.88 14.09; Zn43 10.00 9.27 13.84; F86 9.79 6.23 11.87; F96 11.29 4.52 13.95; F99 11.41 7.98 13.91; F119 8.34 4.06 14.52"}, {"state": "ZnF₂(DME)", "formula": "ZnC₄H₁₀O₂F₂", "other_starts_relaxed_by_dft_lie_higher_by_eV": [0.06], "bonded_neighbours_Å": {"Zn1": "F3 1.77, F2 1.78, O8 2.19, O4 2.20"}, "bader_charges_e": {"Zn1": 1.39, "F2": -0.75, "F3": -0.75, "O4": -1.12, "O8": -1.12}, "homo_lumo_gap_eV": {"r²SCAN+rVV10": 6.3, "HSE06-D3(BJ)": 7.38}, "positions_Å": "Zn1 9.54 9.83 9.12; F2 9.18 9.32 10.78; F3 10.15 10.97 7.89; O4 10.18 7.81 8.52; C5 10.90 7.13 9.54; C6 8.98 7.12 8.16; C7 8.23 8.00 7.19; O8 7.84 9.17 7.91; C9 7.32 10.19 7.04; H10 11.81 7.70 9.72; H11 10.31 7.09 10.46; H12 11.16 6.12 9.20; H13 8.38 6.94 9.05; H14 9.23 6.16 7.68; H15 8.88 8.28 6.35; H16 7.34 7.48 6.81; H17 8.09 10.53 6.35; H18 7.00 11.01 7.67; H19 6.46 9.79 6.49"}, {"state": "ZnF₂", "formula": "ZnF₂", "bonded_neighbours_Å": {"Zn1": "F3 1.71, F2 1.71"}, "bader_charges_e": {"Zn1": 1.36, "F3": -0.68}}, {"state": "the surface without its Zn atom and 2 F, with its other metal atoms free to change sites", "formula": "Zn₄₇F₉₄", "other_starts_relaxed_by_dft_lie_higher_by_eV": [0.11], "bonded_neighbours_Å": {"Zn38": "F122 1.93, F86 1.97, F96 2.01, F120 2.03, F131 2.03", "F86": "Zn38 1.97, Zn15 2.03, Zn17 2.03", "F96": "Zn42 1.98, Zn38 2.01, Zn22 2.12", "F120": "Zn24 2.03, Zn43 2.03, Zn38 2.03", "Zn43": "F122 1.93, F90 1.97, F101 2.01, F120 2.03, F123 2.03", "Zn42": "F82 1.96, F96 1.98, F115 2.00, F93 2.01, F131 2.02", "Zn24": "F128 1.94, F127 1.94, F120 2.03, F98 2.03, F99 2.14, F97 2.14", "Zn36": "F119 1.88, F130 1.91, F117 2.01, F118 2.07, F131 2.07"}, "gap_eV": {"r²SCAN+rVV10": 3.79, "HSE06-D3(BJ)": 5.55}, "dipole_e_Å": 0.3}]}, "run_times": ["r²SCAN+rVV10 relaxation in our DFT code, with the learned potential PET-MAD choosing the steps, 10 runs (141 to 160 atoms): 34 to 1,294 s each on 16 vCPUs (AMD EPYC, Intel Xeon).", "r²SCAN+rVV10 single point in our DFT code, with a search for lower electronic states, 10 runs (141 to 160 atoms): 64 to 396 s each on 16 vCPUs (AMD EPYC, AMD EPYC 9755, Intel Xeon).", "search for low forms with the learned potential PET-MAD and D3(BJ), 4 runs (141 to 160 atoms): 2,457 to 4,785 s each on 16 vCPUs (AMD EPYC, Intel Xeon).", "search for low forms with the learned potential PET-MAD and D3(BJ), 2 runs (141 to 144 atoms): 1,988 to 2,667 s each on 32 vCPUs (AMD EPYC, Intel Xeon).", "rev-vdW-DF2 single point in our DFT code, with a search for lower electronic states, 4 runs (141 to 160 atoms): 45 to 86 s each on 16 vCPUs (AMD EPYC).", "RPBE single point in our DFT code, with a search for lower electronic states, 4 runs (141 to 160 atoms): 33 to 49 s each on 16 vCPUs (AMD EPYC).", "HSE06-D3(BJ) single point in our DFT code, with a search for lower electronic states, 2 runs (141 to 144 atoms): 16 to 18 s each on one H200.", "ωB97M-V single point in our DFT code, with a search for lower electronic states, 2 runs (141 to 144 atoms): 42 to 44 s each on one H200.", "HSE06-D3(BJ) single point in our DFT code, with a search for lower electronic states (160 atoms): 443 s on 16 vCPUs (AMD EPYC).", "a run of our DFT code that needed more memory (160 atoms): 1,747 s on 16 vCPUs (Intel Xeon Platinum 8488C).", "ωB97M-V single point in our DFT code, with a search for lower electronic states, 2 runs (141 to 160 atoms): 42 to 52 s each on one H100.", "search for a molecule's low forms with the learned potential OrbMol-v2, 3 runs (3 to 19 atoms): 10 to 57 s each on 8 vCPUs (AMD EPYC, Intel Xeon).", "r²SCAN+rVV10 relaxation of a molecule in our DFT code, with the learned potential OrbMol-v2 choosing the steps, 4 runs (3 to 19 atoms): 16 to 82 s each on 16 vCPUs (AMD EPYC, Intel Xeon).", "r²SCAN+rVV10 single point of a molecule in our DFT code, with a search for lower electronic states, 2 runs (3 to 16 atoms): 30 to 47 s each on 8 vCPUs (AMD EPYC).", "rev-vdW-DF2 single point of a molecule in our DFT code, with a search for lower electronic states, 2 runs (3 to 16 atoms): 16 to 30 s each on 8 vCPUs (AMD EPYC).", "RPBE single point of a molecule in our DFT code, with a search for lower electronic states, 2 runs (3 to 16 atoms): 10 to 15 s each on 8 vCPUs (AMD EPYC).", "HSE06-D3(BJ) single point of a molecule in our DFT code, with a search for lower electronic states (16 atoms): 13 s on one H200.", "ωB97M-V single point of a molecule in our DFT code, with a search for lower electronic states (16 atoms): 20 s on one H200.", "r²SCAN+rVV10 single point of a molecule in our DFT code, with a search for lower electronic states, 2 runs (19 atoms): 32 to 33 s each on 16 vCPUs (AMD EPYC).", "rev-vdW-DF2 single point of a molecule in our DFT code, with a search for lower electronic states (19 atoms): 42 s on 16 vCPUs (Intel Xeon).", "RPBE single point of a molecule in our DFT code, with a search for lower electronic states (19 atoms): 33 s on 16 vCPUs (Intel Xeon).", "HSE06-D3(BJ) single point of a molecule in our DFT code, with a search for lower electronic states (19 atoms): 60 s on 16 vCPUs (Intel Xeon 6975P-C).", "ωB97M-V single point of a molecule in our DFT code, with a search for lower electronic states (19 atoms): 165 s on 16 vCPUs (Intel Xeon 6975P-C).", "HSE06-D3(BJ) single point of a molecule in our DFT code, with a search for lower electronic states (3 atoms): 22 s on 8 vCPUs (AMD EPYC).", "ωB97M-V single point of a molecule in our DFT code, with a search for lower electronic states (3 atoms): 60 s on 8 vCPUs (AMD EPYC).", "HSE06-D3(BJ) single point in our DFT code, with a search for lower electronic states (141 atoms): 18 s on one H100.", "r²SCAN+rVV10 single point of the bulk crystal in our DFT code, with a search for lower electronic states (6 atoms): 3 s on 16 vCPUs (AMD EPYC).", "rev-vdW-DF2 single point of the bulk crystal in our DFT code, with a search for lower electronic states (6 atoms): 4 s on 16 vCPUs (AMD EPYC).", "RPBE single point of the bulk crystal in our DFT code, with a search for lower electronic states (6 atoms): 3 s on 16 vCPUs (AMD EPYC).", "HSE06-D3(BJ) single point of the bulk crystal in our DFT code, with a search for lower electronic states (6 atoms): 47 s on 16 vCPUs (AMD EPYC).", "ωB97M-V single point of the bulk crystal in our DFT code, with a search for lower electronic states (6 atoms): 15 s on one H200."]}